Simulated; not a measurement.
{"formula": "Cu3Zn(OH)6Cl2", "space_group": "P-3m1", "property": "magnetic ground state among collinear orders", "method": {"name": "r²SCAN+U+rVV10 (U = 3 eV on Cu)", "program": "dft", "known_error": "It can choose the wrong order, or give one to a crystal that really has none, and on three antiferromagnets of divalent Cu in our tests, r²SCAN with a U made the strongest coupling 1.3 to 1.9 times the measured one. Its competing phases and elements may have used one too. Put on one zero, their energies agreed within 0.13 meV per atom in nine of ten, but about one magnetic run in fifty ended in another state."}, "notes": ["The moments are spins alone, and a site's is that within a sphere whose radius is about 0.4 of its atom's shortest bond.", "In our tests on ten oxides and oxychlorides of divalent Cu, the gap in r²SCAN with a U missed measured ones by 0.4 eV on average, and was from 1.0 too narrow to 0.4 too wide."], "caution": "Some of these results are doubtful; see the notes after them.", "structure": {"cell": {"a": 6.246, "c": 5.672}, "sites": [["Cu", "3e", 0.5, 0, 0], ["Zn", "1a", 0, 0, 0], ["O", "6i", 0.1765, 0.8235, 0.1579], ["H", "6i", 0.1971, 0.8029, 0.325], ["Cl", "2d", "1/3", "2/3", 0.634]], "relaxed_in": "r²SCAN+U+rVV10 (U = 3 eV on Cu)", "starting_structure": "a calculated one from the Open Quantum Materials Database"}, "values": {"magnetic_order": "ferromagnetic", "kind_of_order_is_decided_in_this_method": false, "net_moment_μB_per_formula_unit": 3.0, "magnetisation_T": 0.18, "site_moments_μB": {"Cu": 0.73, "O": 0.06}, "list_of_orders": [{"order": "parallel spins", "energy_meV_per_magnetic_atom": 0}, {"order": "spins opposed in none of the Cu–Cu pairs at 3.12 Å, none at 5.41 Å and all at 5.67 Å", "energy_meV_per_magnetic_atom": 0.0}, {"order": "spins opposed in 1/3 of the Cu–Cu pairs at 3.12 Å, 2/3 at 5.41 Å and none at 5.67 Å", "energy_meV_per_magnetic_atom": 0.9}, {"order": "spins opposed in 2/3 of the Cu–Cu pairs at 3.12 Å, 1/3 at 5.41 Å and all at 5.67 Å", "energy_meV_per_magnetic_atom": 2.7}]}, "ground_state": {"method": "r²SCAN+U+rVV10", "program": "dft", "energy_above_hull_meV_per_atom": 5}, "notes_on_the_results": {"notes": ["By their coarse meshes of k-points, the list's energies can be several meV off.", "The crystal lies 5 meV per atom above another structure of this formula, a measured one (COD 9013943) in space group R-3m.", "The magnetic order is undecided, since the lowest states are too close to rank with confidence. One of them has opposed spins and no net moment, and the values are for another.", "This is the lowest state found from eight collinear starts. The list's distances and energies, per Cu, are from rougher runs with fewer k-points, on the structure relaxed from parallel spins. With the full k-points, and relaxed only where that promised a gain, the best other state lies within 0.1 meV per Cu of it. In the rougher runs, an opposed order at +2.7 meV per Cu has a gap in r²SCAN+U+rVV10 that is 0.28 eV wider than parallel spins'. The list leaves out further states, from +2.7 up.", "The electrons with a U may settle in several states, and this is the lowest that a search found in this cell."]}}